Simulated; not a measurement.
{"formula": "CsYHgSe3", "space_group": "Cmcm", "property": "relaxed structure and ground state", "method": {"name": "r²SCAN+rVV10", "program": "dft", "spin_orbit_shift_from": {"band gap": "r²SCAN+rVV10+SOC", "formation energy": "r²SCAN+rVV10+SOC"}, "in_general": "The crystal is relaxed with density functional theory in a plane-wave PAW code, using r²SCAN+rVV10, with spin. That is r²SCAN, a meta-GGA functional, with the nonlocal rVV10 term for dispersion forces. DFT starts from a learned potential's guess (PET-MAD or PET-OMat) where that lies near the starting structure, and from the starting structure too where the guess goes far. A few collinear magnetic orders are tried wherever a moment survives, and the relaxation keeps the starting symmetry unless such an order lowers it. All this is at 0 K, for perfectly ordered crystals, without zero-point energy, spin–orbit coupling or a Hubbard U."}, "structure": {"cell": {"a": 4.237, "b": 15.836, "c": 11.044}, "sites": [["Cs", "4c", 0, 0.2563, 0.25], ["Y", "4a", 0, 0, 0], ["Hg", "4c", 0, 0.549, 0.25], ["Se", "4c", 0, 0.9401, 0.25], ["Se", "8f", 0, 0.3777, 0.5401]], "relaxed_in": "r²SCAN+rVV10", "starting_structure": "a measured one from the Crystallography Open Database", "before_relaxation": {"space_group": "Cmcm", "cell": {"a": 4.223, "b": 15.839, "c": 10.997}, "sites": [["Cs", "4c", 0, 0.2563, 0.25], ["Y", "4a", 0, 0, 0], ["Hg", "4c", 0, 0.5472, 0.25], ["Se", "4c", 0, 0.9399, 0.25], ["Se", "8f", 0, 0.3784, 0.5416]]}}, "values": {"volume_Å3_per_atom": 30.87, "density_g_per_cm3": 5.91, "formation_energy_eV_per_atom": -1.465, "cohesive_energy_eV_per_atom": 3.79, "band_gap_eV": 1.84, "least_direct_gap_eV": 1.84, "formation_energy_with_spin_orbit_eV_per_atom": -1.473, "band_gap_with_spin_orbit_eV": 1.76, "magnetic_order": "none"}, "measured": ["Measured at 153 K: a = 4.223 Å, b = 15.839 Å and c = 10.997 Å (Mitchell et al., Inorganic Chemistry, 2003; COD 4313795). The relaxed volume is 0.7% larger. In the measured cell, the relaxed fractional coordinates put every atom within 0.03 Å of its measured place."], "notes_on_the_results": {"notes": ["Relaxed CsYHgSe₃: space group Cmcm, 12 atoms in the primitive cell, 30.87 Å³ per atom, 5.91 g/cm³", "Neighbours: Cs has 8 Se (2 at 3.60, 2 at 3.74 and 4 at 3.79 Å). Y has 6 Se (4 at 2.90 and 2 at 2.92 Å) [YSe₆ octahedron, angles 86 to 94°]. Hg has 4 Se (2 at 2.59 and 2 at 2.73 Å) [HgSe₄ tetrahedron, angles 102 to 127°]. Se1 has 2 Hg at 2.73 Å, 2 Y at 2.92 Å and 2 Cs at 3.60 Å. Se2 has 1 Hg at 2.59 Å, 2 Y at 2.90 Å and 3 Cs (1 at 3.74 and 2 at 3.79 Å). The shortest Y–Hg distance is 3.57 Å and Cs–Hg 3.91 Å.", "Formation energy: −1.465 eV per atom, from bcc Cs (space group Im-3m), hcp Y (space group P6_3/mmc, ferromagnetic in r²SCAN+rVV10, unlike the real metal; the moments lower it by about 40 meV per atom), solid Hg (space group R-3m) and trigonal Se (space group P3_121).", "Magnetism: no moments survive from a start with parallel spins.", "Band gap (r²SCAN+rVV10): 1.84 eV, direct, at Γ.", "Band gap in r²SCAN+rVV10, with spin–orbit coupling: 1.76 eV, against 1.84 eV without it. With it the gap is direct, or nearly so.", "In r²SCAN+rVV10 the coupling lowers the formation energy by 0.008 eV per atom, to −1.473."]}, "run_times": {"this_calculation": ["r²SCAN+rVV10 single point, 3 runs (12 atoms): from 8 s (20 k-points) to 14 s (120 k-points) on 4 vCPUs (AMD EPYC), summing to 35 s.", "r²SCAN+rVV10 relaxation (12 atoms, 24 k-points, 6 steps): 15 s on 4 vCPUs (AMD EPYC).", "r²SCAN+rVV10 single point with band energies (12 atoms, 24 k-points, bands at 49 k-points): 11 s on 16 vCPUs (AMD EPYC).", "r²SCAN+rVV10 single point with band energies (12 atoms, 24 k-points, bands at 4 k-points): 11 s on 4 vCPUs (AMD EPYC).", "r²SCAN+rVV10+SOC single point with band energies (12 atoms, 20 k-points, bands at 8 k-points): 24 s on 16 vCPUs (AMD EPYC).", "Together these used 13 vCPU-minutes."]}}